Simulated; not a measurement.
{"formula": "Sr2YTaO6", "space_group": "P2_1/c", "property": "the electronic and static permittivities, Born charges and optical vibrations at Γ", "method": {"name": "the dielectric response, starting from the crystal as relaxed in r²SCAN+rVV10", "program": "our DFT code", "run_in": "r²SCAN+rVV10", "as_run": ["Our DFT code calculated the response to a field by perturbation theory in r²SCAN, and the vibrations at Γ from displacements in r²SCAN+rVV10, for the relaxed crystal."], "by_quantity": ["birefringence: r²SCAN, of the electrons alone, at long wavelengths; in size", "electronic permittivity: r²SCAN", "refractive index: r²SCAN, of the electrons alone, at long wavelengths"], "in_general": "Perturbation theory gives the electronic permittivity and, except in most magnets, the Born charges. Where it can't take the ground state's functional, another stands in. Harmonic vibrations give the ions' part. Against measurements, r²SCAN's electronic permittivity was typically 5% off (HSE06's 2%), at worst 31% high or 66% low, and the top frequency 3%. Across 120 crystals, r²SCAN's static permittivity was typically 4% off below 20, and 21% above. Our DFT code gives the electrons' response and force constants. A repeat uses VASP. Our own scripts take slopes where runs give only forces or Berry phases, impose symmetry and sum rules, find the modes, and apply Gonze and Lee's formulas."}, "notes": ["Our DFT code calculated the response to a field by perturbation theory in r²SCAN, and the vibrations at Γ from displacements in r²SCAN+rVV10, for the relaxed crystal."], "values": {"electronic_permittivity": "4.04 (in r²SCAN)", "static_permittivity": 25.1, "refractive_index": "2.01 (in r²SCAN)", "birefringence": "0.01 (in r²SCAN)", "lowest_optical_vibration_at_Γ_in_cm⁻¹": 87, "highest_vibration_at_Γ_without_the_longitudinal_shift_in_cm⁻¹": 807, "highest_vibration_at_Γ_with_the_longitudinal_shift_in_cm⁻¹": 807}, "structure": {"cell": {"a": 5.791, "b": 5.866, "c": 10.042, "beta": 125.03}, "sites": [["Sr", "4e", 0.2579, 0.0365, 0.7497], ["Y", "2a", 0, 0, 0], ["Ta", "2d", 0.5, 0, 0.5], ["O", "4e", 0.1841, 0.0239, 0.2653], ["O", "4e", 0.2668, 0.6965, 0.0412], ["O", "4e", 0.3512, 0.2249, 0.0449]], "relaxed_in": "r²SCAN+rVV10", "starting_structure": "a measured one from the Crystallography Open Database"}, "notes_on_the_results": {"notes": ["Electronic permittivity ε∞, with the ions held: 4.04 along b, and from 4.02 to 4.06 in the plane of a and c, with a mean of 4.04. Well below the gap and above the vibrations, the mean gives a refractive index of 2.010, and the birefringence is 0.010.", "Born charges in e, as means over directions: Sr +2.47, Y +4.44, Ta +6.59, O1 −2.67 (principal values −4.31, −1.96 and −1.73), O2 −2.66 (principal values −4.30, −1.90 and −1.78), O3 −2.66 (principal values −4.33, −1.87 and −1.78).", "Static permittivity, with the ions free and the cell held: 24.9 along b, and from 23.3 to 27.1 in the plane of a and c, with a mean of 25.1. Of the 21.0 that the ions add to the mean, 2.55 comes from the vibration at 208 cm⁻¹ (kinetic energy 47% Y and 39% O), 2.46 from that at 205 cm⁻¹ (43% O, 42% Y and 10% Ta) and 1.76 from that at 129 cm⁻¹ (52% Sr, 21% Ta, 16% O and 11% Y). The lowest vibration that adds 0.1 or more is at 95 cm⁻¹ (57% Sr and 36% Ta), and adds 0.31. The polar vibrations' mean frequency, weighted by what each adds and taken over inverse squares, is 175 cm⁻¹.", "Optical vibrations at Γ, without the longitudinal shift, run from 87 to 807 cm⁻¹, and number 57. The lowest one's kinetic energy is 43% Ta, 35% Sr and 16% O, and the highest one's 100% O. With the field that a long polar wave brings, the polar vibrations reach 710 cm⁻¹ at most, so the highest frequency is still the 807 of one that isn't polar."]}, "run_times": {"this_calculation": ["Our DFT code, r²SCAN+rVV10 finite-difference Γ-point phonons with their ground state (20 atoms, 36 k-points): 97 s on 16 vCPUs (AMD EPYC).", "Our DFT code, r²SCAN DFPT permittivity and Born charges with their ground state (20 atoms, 36 k-points, further k-points of its own for the field's response): 12 s on 16 vCPUs (AMD EPYC).", "Together these used 29 vCPU-minutes."]}}